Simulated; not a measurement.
{"formula": "Mg5In2Ga5", "space_group": "C2/m", "property": "Bader charges", "method": {"name": "r²SCAN, with Bader's analysis of the density", "program": "our DFT code", "known_error": "In our tests on over 100 crystals, our DFT code's and VASP's mean charges of an element differed by 0.01 e in the median, and by about 0.3 e at most, in perchlorates, where our DFT code's match a calculation with all the electrons."}, "notes": ["Sites are numbered by element in the order of the structure's list, and are given only where an element's atoms differ by 0.05 e or more.", "A Bader charge is not an oxidation state: in a salt it's usually smaller, and in an alloy it also counts how the atoms share the space.", "Our own script averages the atoms' charges, and gives any maximum of the density on a bond between two like atoms of a non-metal or metalloid to those atoms.", "Electrons between the atoms, as in an electride, count as an atom's unless the density has a maximum there."], "caution": "The crystal's structure or ground state is in some doubt; see the notes after the results.", "values": {"mean_charges_e": {"Mg": 1.48, "In": -1.34, "Ga": -0.95}, "charges_of_unlike_sites_e": {"Mg1": 1.52, "Mg2": 1.49, "Mg3": 1.45, "Ga1": -1.35, "Ga2": -0.87, "Ga3": -0.82}, "mean_basin_volumes_Å3": {"Mg": 7.4, "In": 35.4, "Ga": 26.7}}, "structure": {"cell": {"a": 13.93, "b": 4.111, "c": 10.017, "beta": 122.78}, "sites": [["Mg", "2a", 0, 0, 0], ["Mg", "4i", 0.0932, 0, 0.7657], ["Mg", "4i", 0.1644, 0, 0.5214], ["In", "4i", 0.4165, 0, 0.7383], ["Ga", "2d", 0, 0.5, 0.5], ["Ga", "4i", 0.2508, 0, 0.2208], ["Ga", "4i", 0.3396, 0, 0.9849]], "relaxed_in": "r²SCAN", "starting_structure": "a calculated one from the Alexandria database"}, "ground_state": {"method": "r²SCAN", "program": "our DFT code", "energy_above_hull_meV_per_atom": 94, "magnetic_order": "none"}, "notes_on_the_results": {"notes": ["The remaining notes are on the crystal's structure and ground state.", "Started from a learned potential's guess instead, DFT relaxes the crystal into another form, with space group C2/m and 20.40 Å³ per atom, which is 11 meV per atom lower, and which the energy above the hull doesn't count."]}, "run_times": {"this_property": ["Our DFT code, r²SCAN single point with Bader charges (12 atoms, 400 k-points): 15 s on 16 vCPUs (AMD EPYC)."]}}